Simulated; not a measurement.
{"formula": "ThAg5", "space_group": "F-43m", "property": "Bader charges", "method": {"name": "r²SCAN, with Bader's analysis of the density", "program": "our DFT code", "known_error": "In our tests on over 100 crystals, our DFT code's and VASP's mean charges of an element differed by 0.01 e in the median, and by about 0.3 e at most, in perchlorates, where our DFT code's match a calculation with all the electrons."}, "notes": ["A Bader charge is not an oxidation state: in a salt it's usually smaller, and in an alloy it also counts how the atoms share the space.", "Our own script averages the atoms' charges, and gives any maximum of the density on a bond between two like atoms of a non-metal or metalloid to those atoms.", "Electrons between the atoms, as in an electride, count as an atom's unless the density has a maximum there.", "The values leave out spin–orbit coupling."], "structure": {"cell": {"a": 7.831}, "sites": [["Th", "4a", 0, 0, 0], ["Ag", "4c", 0.25, 0.25, 0.25], ["Ag", "16e", 0.624, 0.624, 0.624]], "relaxed_in": "r²SCAN", "starting_structure": "a calculated one from the Alexandria database"}, "values": {"mean_charges_e": {"Th": 1.8, "Ag": -0.36}, "mean_basin_volumes_Å3": {"Th": 23.1, "Ag": 19.4}}, "ground_state": {"method": "r²SCAN", "program": "our DFT code", "energy_above_hull_meV_per_atom": 20, "magnetic_order": "none"}, "run_times": {"this_property": ["Our DFT code, r²SCAN single point with Bader charges (6 atoms, 9×9×9 k-mesh): 18 s on 4 vCPUs (Intel Xeon)."]}}